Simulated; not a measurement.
{"material": "A free film of monoclinic (P2₁/c) Hf0.5Zr0.5O2 with (001) faces, 6 layers of cations thick, at its crystal's own lattice, with 2 × (O added as a peroxide) on each face of the cell", "series": ["A free film of monoclinic (P2₁/c) Hf0.5Zr0.5O2 with (001) faces, 6 layers of cations thick, at its crystal's own lattice, with both faces ended alike. What changes is the ending.", "A free film of a compound in the phase monoclinic (P2₁/c) with (001) faces, 6 layers of cations thick, at its crystal's own lattice, with 2 × (O added as a peroxide) on each face of the cell. What changes is the compound.", "A free film of monoclinic (P2₁/c) Hf0.5Zr0.5O2 with (001) faces, 6 layers of cations thick, at its crystal's own lattice, with n × (O added as a peroxide) on each face of the cell. What changes is the number n.", "A free film of Hf0.5Zr0.5O2 with faces that come from the fluorite cube's {100}, 6 layers of cations thick, at its crystal's own lattice, with 2 × (O added as a peroxide) on each face of the cell. What changes is the phase and its face."], "method": "Plane-wave PAW DFT in VASP 6.6.1, with static nuclei and a 600 eV cutoff, on a neutral periodic film of Hf6Zr6O28 with 14 Å of vacuum and a dipole correction. It was cut from the crystal's r²SCAN+rVV10 structure (indexed on a cell of 5.109, 5.208 and 5.269 Å at 90.0°, 99.2° and 90.0°), with a face of 5.109 × 5.208 Å at 90.0°. Hf and Zr fill alternate planes, which cross the film. Energies are on a 2×2 k-mesh that is shifted off Γ. Levels are on a 2×2 one with Γ, which can miss a band's edge, and so are HSE06's energies, as differences from r²SCAN+rVV10's. One-shot HSE06 is HSE06's energy and levels on r²SCAN+rVV10's orbitals, without self-consistency. There is no vibrational energy, substrate or electrode. The learned potential PET-MAD, with an electrostatic term of ours, relaxed 798 arrangements of a face on 1 cut of the crystal, with the inside held, and then 47 whole films. With its steps, r²SCAN+rVV10 relaxed 2 structures, and this is the lowest that keeps the phase. The others ended +0.14 eV from it. No larger cell was searched, and no other phase unless the film fell into it. Every atom was free, with no symmetry. The other functionals' values are single points on that structure and on its crystal's. By our own marks, a film keeps its phase if at most a twentieth of its middle layers' bonds break, as few are new, and as vectors they lie within 0.42 Å of the crystal's on average. A bond that moves by over 1.2 Å counts as broken.", "known_errors": ["We have no measured energy for this sort of ending.", "The crystals' ionisation energies in HSE06, one-shot or self-consistent, against 9 from photoemission on oxides and GaN: 7% off on average (our mark is 10%), and 3 are too large in size; the changes between them are 71% off (mark 50%), and 24 of 27 go the right way. This missed our marks.", "A search with twice the effort, from another seed, found a lower form, by over 0.02 J/m², in 3 of 34 films with an ending or moved ions that keep their phase. The largest gain was 0.09 J/m², or 8% of their mean surface energy.", "The records give the forms so found, but a film with no such start may have missed as much.", "In PBEsol, Quantum ESPRESSO's energies for each area differ from VASP's by 1.1% on average, in 82 of our bare films.", "On average over the 306 of our bare Hf0.5Zr0.5O2 films that had both, one-shot HSE06 differs from self-consistent HSE06 by 0.2% in the energy for each area, +0.05 eV (+0.6%) in the ionisation energy and +0.13 eV (+2.4%) in the gap."], "thickness_at_the_crystal's_density_nm": 1.56, "r²SCAN+rVV10_phase": "Of the 42 bonds that its middle has as cut, it has broken 0, and it has made 0 new. As vectors they lie 0.14 Å from the crystal's. The coordination there is 6.6. So it keeps its phase.", "energies": {"about": "The film's energy over that of its crystal and the gases, for the area of its two faces, so it's their mean. The cell takes up 2 O2, as free molecules at 0 K.", "surface_energy_J_per_m2": {"r²SCAN+rVV10": 2.195, "r²SCAN": 2.064, "PBEsol": 1.815, "LDA": 1.75, "one-shot HSE06": 2.082, "HSE06": 2.068, "spread_as_percent_of_the_main_value": 20}, "the_compound's_usual_phase": "monoclinic (P2₁/c)", "the_film's_energy_over_that_phase's_crystal_and_the_gases_meV_per_cation": {"r²SCAN+rVV10": 607.9, "r²SCAN": 571.6, "PBEsol": 502.3, "LDA": 484.6, "one-shot HSE06": 576.4, "HSE06": 572.5}, "its_own_crystal's_part_of_that_meV_per_cation": {"r²SCAN+rVV10": 0.4, "r²SCAN": 0.3, "PBEsol": 0.1, "LDA": 0.3, "one-shot HSE06": 0.1, "HSE06": 0.1}, "coverage": "7.52 × (O added as a peroxide) per nm²", "energy_of_the_change_from_the_bare_film_eV": {"for": "each (O added as a peroxide)", "r²SCAN+rVV10": 0.225, "r²SCAN": 0.328, "PBEsol": 0.162, "LDA": -0.129, "one-shot HSE06": 0.448, "HSE06": 0.438, "methods_agree_on_the_sign": "no"}}, "r²SCAN+rVV10_stress": {"about": "The film's stress beyond its crystal's, as the mean of its two faces. It's positive where a face would shrink, and x is along the cell's first axis.", "surface_stress_N_per_m": {"xx": -0.95, "yy": 2.62, "xy": 2.41}}, "levels_eV": {"the_top's_vacuum_over_the_bottom's": {"r²SCAN+rVV10": 0.03, "r²SCAN": 0.03, "PBEsol": 0.03, "LDA": 0.03, "HSE06": 0.03}, "about_the_edges": "Against the vacuum beside each face. The film's own edges are its last filled and first empty levels, wherever in the film they lie. The crystal's edges are those of the bulk, placed by the mean potential at the middle layers' cations, so they leave out surface states and confinement.", "the_film's_own_edges": {"r²SCAN+rVV10": {"top": {"ionisation_energy": 7.6, "electron_affinity": 4.36}, "bottom": {"ionisation_energy": 7.57, "electron_affinity": 4.33}, "gap": 3.24}, "one-shot HSE06": {"top": {"ionisation_energy": 8.47, "electron_affinity": 3.88}, "bottom": {"ionisation_energy": 8.44, "electron_affinity": 3.85}, "gap": 4.59}, "HSE06": {"top": {"ionisation_energy": 8.49, "electron_affinity": 4.06}, "bottom": {"ionisation_energy": 8.46, "electron_affinity": 4.03}, "gap": 4.43}}, "the_crystal's_edges": {"r²SCAN+rVV10": {"top": {"ionisation_energy": 8.84, "electron_affinity": 4.52}, "bottom": {"ionisation_energy": 8.81, "electron_affinity": 4.49}, "gap": 4.32}, "one-shot HSE06": {"top": {"ionisation_energy": 9.58, "electron_affinity": 4.07}, "bottom": {"ionisation_energy": 9.54, "electron_affinity": 4.04}, "gap": 5.51}, "HSE06": {"top": {"ionisation_energy": 9.66, "electron_affinity": 4.25}, "bottom": {"ionisation_energy": 9.63, "electron_affinity": 4.22}, "gap": 5.41}}, "change_in_the_crystal's_ionisation_energy_from_the_bare_film_as_the_faces'_mean": {"r²SCAN+rVV10": 1.15, "one-shot HSE06": 1.15, "HSE06": 1.26, "methods_agree_on_the_sign": "yes"}, "a_triplet's_energy_over_this_state_in_r²SCAN+rVV10": "about 3.0. "}, "r²SCAN+rVV10_structure": {"about": "Coordinations are Hoppe's effective ones, with their weighted bond lengths. An anion's charge is Bader's, with its hydrogens'. A face's anions are those down to 1.2 Å under its outer layer of cations.", "space_group_within_0.05_A": "P1", "its_cut_leaves_two_like_faces": true, "the_crystal": {"coordination": 6.7, "bond_A": 2.134, "bader_charge_e": 2.66, "anions": ["4 O on 3 cations at 2.09 Å, -1.31 e", "4 O on 4 cations at 2.20 Å, -1.36 e"]}, "layers_of_cations_from_the_top": {"coordination": [6.6, 6.5, 6.6, 6.6, 6.5, 6.7], "bond_A": [2.11, 2.128, 2.131, 2.131, 2.128, 2.111], "bader_charge_e": [2.62, 2.66, 2.66, 2.66, 2.66, 2.62]}, "spacings_between_them_A": [2.634, 2.633, 2.63, 2.634, 2.625], "their_changes_from_the_crystal's_percent": [1.3, 1.2, 1.1, 1.3, 0.9], "each_face's_anions_and_any_foreign_ones_inside": {"top": ["1 O on 3 cations at 2.06 Å, -1.28 e", "1 O on 4 cations at 2.24 Å, -1.37 e", "1 O of a peroxide on 1 cation at 2.02 Å, -0.52 e", "3 O of a peroxide on 2 cations at 2.14 Å, -0.69 e"], "bottom": ["1 O on 3 cations at 2.06 Å, -1.28 e", "1 O on 4 cations at 2.24 Å, -1.36 e", "1 O of a peroxide on 1 cation at 2.01 Å, -0.52 e", "3 O of a peroxide on 2 cations at 2.14 Å, -0.69 e"]}, "cell_A": [[5.109, 0.0, 0.0], [0.0, 5.208, 0.0], [0.0, 0.0, 30.7]], "fractional_positions": {"O": "0.7687 0.1644 0.7713; 0.4677 0.6008 0.7512; 0.2572 0.8012 0.7501; 0.9492 0.1986 0.7343; 0.8579 0.7052 0.6925; 0.4692 0.2341 0.6791; 0.3827 0.7443 0.6643; 0.0147 0.3128 0.6487; 0.9313 0.8142 0.6091; 0.5543 0.2514 0.5909; 0.4681 0.7417 0.5804; 0.0973 0.1845 0.5624; 0.0131 0.6794 0.5242; 0.6384 0.2423 0.5047; 0.5498 0.7526 0.4949; 0.1802 0.3117 0.4766; 0.0973 0.8147 0.4380; 0.7195 0.2558 0.4192; 0.6338 0.7465 0.4085; 0.2606 0.1886 0.3918; 0.1803 0.6826 0.3510; 0.8027 0.2508 0.3353; 0.7190 0.7570 0.3207; 0.3305 0.2855 0.3084; 0.2544 0.7953 0.2650; 0.9314 0.1829 0.2505; 0.7219 0.3843 0.2484; 0.4401 0.8373 0.2287", "Zr": "0.6169 0.9521 0.7223; 0.6925 0.5401 0.6345; 0.7741 0.9552 0.5492; 0.8581 0.5402 0.4635; 0.9441 0.9561 0.3772; 0.0200 0.5073 0.2921", "Hf": "0.1746 0.4887 0.7064; 0.2517 0.0409 0.6226; 0.3368 0.4550 0.5363; 0.4209 0.0417 0.4507; 0.5006 0.4568 0.3654; 0.5766 0.0427 0.2795"}}, "run_times": ["a search of the faces with the learned potential PET-MAD, 5 runs (36 to 40 atoms): 219 to 376 s each on 16 vCPUs (AMD EPYC, Intel Xeon).", "relaxations with the learned potential PET-MAD, 2 runs (36 to 40 atoms): 41 to 45 s each on 8 vCPUs (AMD EPYC, Intel Xeon).", "a film's PBEsol single point in Quantum ESPRESSO (36 atoms): 506 s on 16 vCPUs (AMD EPYC).", "a crystal's PBEsol single point in Quantum ESPRESSO (12 atoms): 38 s on 8 vCPUs (AMD EPYC)."]}